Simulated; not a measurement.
{"formula": "HgGa4Sb4Te", "space_group": "R3m", "property": "Pockels effect", "method": {"name": "r²SCAN perturbation theory for χ⁽²⁾, the Raman tensors and the Born charges, and r²SCAN+rVV10 finite displacements for the vibrations at Γ, in a clamped cell at 0 K and at low optical frequency", "program": "The DFT code, with our own scripts for combining those by Veithen, Gonze and Ghosez's formula", "known_error": "The error of these figures isn't known, since our tests against measurement counted no such run."}, "notes": ["The remaining notes are on the crystal's structure and ground state.", "Without spin–orbit coupling, a narrow gap in r²SCAN+rVV10 of a compound of Sb, Te, Hg or Tl can be too wide as well as too narrow.", "With spin–orbit coupling a gap in r²SCAN+rVV10 is usually too narrow, so it needn't be nearer the real one than the gap without."], "caution": "Some of these results are doubtful; see the notes after them.", "values": {"largest_r_pm_per_V": null, "largest_n3r_pm_per_V": null, "largest_n3r_over_the_permittivity_along_the_field_pm_per_V": null}, "structure": {"cell": {"a": 4.352, "c": 54.059}, "sites": [["Hg", "3a", 0, 0, 0], ["Ga", "3a", 0, 0, 0.196], ["Ga", "3a", 0, 0, 0.3993], ["Ga", "3a", 0, 0, 0.594], ["Ga", "3a", 0, 0, 0.7976], ["Sb", "3a", 0, 0, 0.0502], ["Sb", "3a", 0, 0, 0.245], ["Sb", "3a", 0, 0, 0.4483], ["Sb", "3a", 0, 0, 0.8466], ["Te", "3a", 0, 0, 0.6425]], "relaxed_in": "r²SCAN+rVV10", "starting_structure": "a calculated one, made by putting other elements into a structure from the Materials Project or the Crystallography Open Database and relaxing it with the learned potential PET-OMat"}, "ground_state": {"method": "r²SCAN+rVV10", "program": "dft", "energy_above_hull_meV_per_atom": 15, "magnetic_order": "none"}, "notes_on_the_results": {"notes": ["This run failed a check, so its figures are only in these notes, as calculated, and aren't given as values. In r²SCAN+rVV10 the gap is only 0.21 eV, under our limit of 0.3 eV, below which a response of third order may be far off. In r²SCAN+rVV10 the least direct gap is only 0.21 eV, under our limit of 0.7 eV, below which a response of third order depends strongly on the gap, and may not be converged. In r²SCAN+rVV10 the least direct gap is only 0.21 eV, under our limit of 0.3 eV, below which the response to a field may not be converged.", "The electrons' response keeps r²SCAN's own gap, which is about 0.2 eV on its k-mesh, though a mesh can miss the band edges. The cell is clamped, as above its acoustic resonances, so the part that a piezoelectric strain adds is left out.", "r in pm/V, with its electrons' and its ions' parts in brackets, and x along a and z along c: r₅₁ = +9.16 (+8.77, +0.39), r₁₃ = +7.63 (+8.68, −1.05), r₂₂ = +7.28 (+7.54, −0.26), r₃₃ = −4.10 (−6.02, +1.92), and symmetry gives the rest.", "The largest coefficient for any polarisation of the light and direction of the field is 14.2 pm/V, for light polarised at θ = 61° from z and φ = −30° from x, and a field at θ = 70° from z and φ = −30° from x. The clamped permittivity along that field is 18.6.", "Of that coefficient, taken as positive, the electrons give +14.2 pm/V and the ions 0.00. The ions' largest parts come from the vibrations at 222 cm⁻¹ (−1.87 pm/V, with its kinetic energy 63% on Ga and 37% on Sb) and 19 cm⁻¹ (+1.64 pm/V, with 53% on Hg, 19% on Sb, 18% on Te and 11% on Ga).", "The electrons' refractive index n at low frequency is 3.985 for light polarised across c and 3.964 along it. A field E changes the refractive index n by −n³rE/2.", "The product n³r reaches 895 pm/V, for about the same light and field as r.", "The ratio of n³r to the clamped permittivity along the field reaches 48.1 pm/V, for about the same light and field as r.", "Spin–orbit coupling, which this response leaves out, closes the crystal's calculated gap, and if it closes the real one these values don't hold."]}, "run_times": {"this_property": ["r²SCAN DFPT Raman tensors and χ⁽²⁾ with their ground state (10 atoms, 49 k-points, 784-point k-mesh for the density and further k-points of its own for the field's response): 43 min on 16 vCPUs (AMD EPYC).", "r²SCAN+rVV10 finite-difference Γ-point phonons with their ground state (10 atoms, 169 k-points): 2.0 min on 16 vCPUs (AMD EPYC).", "r²SCAN DFPT permittivity and Born charges with their ground state (10 atoms, 169 k-points, 1,352-point k-mesh for the density and further k-points of its own for the field's response): 4.0 min on 16 vCPUs (AMD EPYC).", "Together these used 13 vCPU-hours."]}}